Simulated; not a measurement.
{"formula": "Cu2PuBr6", "space_group": "P2_1/c", "property": "orbital make-up of the electronic states", "method": {"name": "r²SCAN+U+rVV10 (U = 3 eV on Cu), with Löwdin's projections of the states", "program": "our DFT code", "known_error": "In our tests on eleven compounds of Cr to Ni, VASP's U, which acts on other orbitals than our DFT code's, gave the d states 1 to 9 points more of the valence edge, in one made the lowest empty state another band's, and moved the d states' centre up by up to 0.4 eV and the anion's p down by up to 0.6 in the five where those were compared, while another choice of orbitals often changes a share by 10 to 60% of itself."}, "notes": ["Our DFT code projects the states on free atoms' orbitals, made orthogonal by Löwdin's method, and our own script averages over energy, so counts and shares are approximate.", "A shell's centre is the mean energy of the middle 80% of its filled states, over all its element's atoms, and its marks are the means around their 10% and 90% points. Its count includes its share of the bonds, so a formally empty shell has one too.", "Energies are from the valence-band top, and states are counted down to −12 eV, or −17 for Pu 6d and Br 4p. A shell may have gaps between its marks, so its centre is a mean and needn't be a level. Weight in a distant band can pull a mark far out, and the centre too.", "The U lowers the filled states of the shell that it acts on and raises the empty ones, so these figures depend on its size.", "In reality the 5f states of Pu are much changed by spin–orbit coupling and by correlation, which are left out, so their figures are only a rough guide.", "The shares of the highest filled and the lowest empty state are means over any states that are degenerate with them. Those within 0.3 eV can differ, since a flatter band nearby can outweigh that state.", "The rest of the states lies in shells that aren't named, such as most elements' outer s, or in no orbital, as between the atoms. Most metals' empty p shells aren't projected on, so their neighbours' counts and shares take in part of that weight.", "The d shell of Pu is wide enough to take in part of the neighbours' states, so its weight in the filled states can be too high.", "These states are calculated without spin–orbit coupling, which would split Br 4p.", "The remaining notes are on the crystal's structure and ground state.", "A partly filled 5f shell has several states in r²SCAN, and a calculation can end in one that is up to 0.1 eV per atom above the lowest, with another gap and another ranking of the magnetic orders.", "r²SCAN puts the filled 5f levels of plutonium too high and the empty ones too low, so the real gap may be much wider than r²SCAN's, as it was by 1.5 to 2 eV in our tests of three dioxides.", "r²SCAN+U+rVV10 can choose the wrong magnetic order, or give one to a crystal that really has none."], "caution": "The crystal's structure or ground state is in some doubt; see the notes after the results.", "structure": {"cell": {"a": 6.433, "b": 6.732, "c": 13.167, "beta": 117.53}, "sites": [["Cu", "4e", 0.5493, 0.1541, 0.1548], ["Pu", "2a", 0, 0, 0], ["Br", "4e", 0.0644, 0.6786, 0.3274], ["Br", "4e", 0.2492, 0.1672, 0.4995], ["Br", "4e", 0.4162, 0.6813, 0.6627]], "relaxed_in": "r²SCAN+U+rVV10 (U = 3 eV on Cu)", "starting_structure": "a calculated one from the Alexandria database"}, "values": {"filled_shells": {"Cu 3d": {"electrons_per_atom": 9.8, "centre_eV": -1.65, "lower_mark_eV": -3.3, "upper_mark_eV": -0.4}, "Pu 6d": {"electrons_per_atom": 2.3, "centre_eV": null, "lower_mark_eV": null, "upper_mark_eV": -1.1}, "Pu 5f": {"electrons_per_atom": 5.0, "centre_eV": -1.44, "lower_mark_eV": -2.6, "upper_mark_eV": -0.5}, "Br 4p": {"electrons_per_atom": 5.3, "centre_eV": -2.42, "lower_mark_eV": -4.0, "upper_mark_eV": -0.6}}, "shares_within_0.3_eV_of_the_valence_band_top_percent": {"Br 4p": 49, "Cu 3d": 39, "Pu 5f": 10, "Pu 6d": 1, "the rest": 1}, "shares_within_0.3_eV_of_the_conduction_band_bottom_percent": {"Pu 5f": 81, "Br 4p": 15, "Cu 3d": 2, "the rest": 1}, "shares_of_the_highest_filled_state_percent": {"Pu 5f": 45, "Br 4p": 31, "Cu 3d": 24, "the rest": 1}, "shares_of_the_lowest_empty_state_percent": {"Pu 5f": 88, "Br 4p": 10, "Cu 3d": 2, "the rest": 1}, "other_spins_edge_below_the_valence_band_top_eV": 0.19, "other_spins_edge_above_the_conduction_band_bottom_eV": 1.3, "top_and_bottom_have_opposite_spins": false}, "ground_state": {"method": "r²SCAN+U+rVV10", "program": "our DFT code", "energy_above_hull_meV_per_atom": 6, "magnetic_order": "ferromagnetic", "kind_of_order_is_decided_in_this_method": false}, "notes_on_the_results": {"notes": ["Part of Pu 6d lies far down, among the s bands, which pull its lower mark down to −14.7 eV, and can pull its centre too, which comes out at −5.02 eV, so neither is given as a value.", "The remaining notes are on the crystal's structure and ground state.", "The crystal's relaxation moved far from the starting structure.", "The crystal's strongest bonds, judged by their lengths, formed chains before its relaxation, and now form a three-dimensional network.", "The ground state's moments on plutonium are the spins alone, without the orbital moments that spin–orbit coupling brings. The real moments on plutonium, and their order, may be quite different, or they may vanish.", "The magnetic order is undecided, since the lowest states are too close to rank with confidence.", "The gap depends on the order: in r²SCAN+U+rVV10 and on the same k-points, another state, with opposed spins and no net moment, has a gap that is 0.08 eV wider."]}, "run_times": {"this_property": ["Our DFT code, r²SCAN+U+rVV10 single point with density of states (18 atoms, 75 k-points, 405-point k-mesh for the density of states, spin-polarised): 4.9 min on 16 vCPUs (Intel Xeon)."]}}